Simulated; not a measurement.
{"film": "amorphous In–Ga–Zn oxide (In:Ga:Zn = 1:4:1)", "defect": "two H in an oxygen vacancy", "method": "Plane-wave PAW DFT in VASP 6.6.1, with the potentials In_d, Ga_d_GW, Zn, O and H, at 450 eV, in a periodic amorphous cell of about 72 metal atoms, made self-consistent at the one k-point (¼, ¼, ¼). Each run begins with a rough one in PBEsol, which in a charged cell gives a BRMIX warning, as it starts from neutral atoms. Every run is a single point at a structure that r²SCAN relaxed in our DFT code, in a cell that a learned potential had quenched. A defect's structure is a minimum from a search about one site. It needn't be the lowest there, nor its charge the stable one. The cell has one defect for about 100 O, and a uniform background cancels any charge. Its O are matched to the perfect film's by the least movement, which also names any vacant site, and a distance from the defect is from the nearest of that site and its H. r²SCAN and LAK are meta-GGAs, and HSE06 is a screened hybrid. A shift is a core electron's binding energy, as XPS sees it, less its element's mean in the perfect cell. An initial-state shift has no hole, and is that of the depth of r²SCAN's 1s level, for the metals too. A shift with the hole comes from the cost in total energy of taking an electron from one atom's O 1s, In 3d, Ga 2p or Zn 2p shell and out of the cell, while the valence electrons relax, without spin, and the atoms and the other core electrons are held. That cost less the 1s level's depth is set against its mean over eight O, or two atoms of that metal, drawn at random from the perfect cell, and the difference is added to the initial-state shift. A defect's cell is aligned with the perfect one on the levels of the half of the atoms that lie furthest from the defect. The atoms described are any hydroxyl's O, the nearest metal to any H on metal and, where electrons are trapped, the nearby metal or pair of metals whose spheres gain most s electrons in r²SCAN. Beside an H, those must also match the metals that hold the electrons in our DFT code. If that leaves no O or no metal, the most changed one is added, which is that within 4 Å whose 1s level the defect moves most, up or down. In, Ga and Zn count as bonded to O within 2.65, 2.35 and 2.5 Å, and to H within 2.45, 2.2 and 2.25, and H to O within 1.3.", "film's_making": "The film is modelled by 8 cubic, periodic and stoichiometric cells of 174 atoms, with no surface and no hydrogen of their own. A learned potential cooled each from a melt, at 10 K/ps from 1,900 to 700 K, at no pressure. r²SCAN relaxed the cells to zero pressure, though a cube keeps a shear stress of about 1 GPa, and aged them: it put a vacancy (neutral, and +2) or a proton at each O, or a hydride beside each metal atom, relaxed, undid that and relaxed again, and kept any form that was over 0.04 eV lower with no O–O or metal–metal bond. A wider search can still find lower ones. A sputtered or ALD film isn't made so, and its structure may differ.", "known_errors": "An initial-state shift can have the wrong sign beside a defect: in our first 450 or so defects, r²SCAN's hole added 0.4 to 1.0 eV at a hydroxyl, and took 0.3 to 1.0 eV from a metal with trapped electrons, 0.2 ± 0.1 from a hydride's metal and 0.1 ± 0.2 from an O beside a vacancy. Beside a charged defect that was alone, with no free carriers, the shifts would be roughly 0.2 eV higher for each positive charge and lower for each negative one, which can be 100% of them, and that isn't added. The few drawn atoms leave the zero of the shifts with a hole unsure by about 0.04 eV, or 8% of a shift of 0.5 eV. In five defects' cells, a cutoff of 600 eV or four k-points moved r²SCAN's shifts by at most 0.01 eV, or 2% of their mean size. Between gases, such shifts were within about 5% of those of PySCF with all electrons, though each metal had only two or three gases. No larger cell was tried, and no second code has repeated a film.", "lab_check": "Against hydroxyls' measured O 1s shifts in eight crystalline hydroxides and oxyhydroxides, r²SCAN's were 14% (0.16 eV) off on average, mostly too small, which passes our bar of 25%. LAK's and HSE06's were 12% off. In amorphous InGaZnO₄, ZnGa₂O₄ and ZnAl₂O₄, seven separations of O 1s from a metal's line, less the same in that metal's own oxide, were 92% (0.23 eV) off in r²SCAN, which misses that bar, though the sources themselves scatter by 0.1 to 0.3 eV. The shifts of metal–metal bonds in GaSe and InSe had the right sign and were 33% too small, but are too few for a test. No shift at a vacancy or a hydride was checked.", "series": "XPS shifts: pairs of H in oxygen vacancies in amorphous In–Ga–Zn oxide (In:Ga:Zn = 1:4:1)", "cell": {"name": "cell 5, site 133", "atoms_with_no_defect": "In12 Ga48 Zn12 O102", "side_Å": 12.86, "film's_density_g/cm³": 5.53}, "charge": "+2", "hydrogen_is": "one H on metal and a hydroxyl", "metals_about_the_vacant_site_in_the_perfect_film": "Ga3Zn", "atoms_within_4_Å_of_the_defect_or_described_below,_by_their_numbers_in_this_cell,_xyz_in_Å": "the vacant site: -0.25 -0.13 -0.19; H 173: 0.00 0.00 0.00; H 174: 0.44 -2.66 1.07; O 92: -0.12 -3.22 0.48; O 84: 1.15 -1.45 1.90; Ga 59: 1.19 0.38 -1.05; Ga 55: -0.33 -0.27 1.77; O 159: -2.18 -0.60 1.08; Ga 29: -2.48 0.72 -0.21; O 122: -1.96 0.39 -1.96; Zn 66: 0.43 -2.35 3.62; Ga 35: -1.47 -4.42 0.91; Zn 70: 0.48 -4.01 -1.19; Zn 60: -1.08 -1.17 -2.49; Ga 51: 2.83 -1.42 1.01; O 163: 0.05 1.48 2.26; O 124: -1.50 2.30 0.04; O 171: 0.88 -0.50 -2.67; O 169: 2.54 -0.83 -0.73; O 81: 1.47 2.17 -1.01; O 75: 1.89 -4.22 3.07; O 160: 3.45 -3.13 0.72; O 111: -0.87 -0.89 3.45; Ga 58: 2.93 -4.66 1.60; O 98: -2.51 -3.57 2.31; O 102: -0.71 -5.83 1.99; Ga 46: -0.62 3.10 1.49; O 107: 2.16 -3.56 -1.87; O 116: -0.57 -5.62 -0.63; O 90: 1.94 -5.99 0.80; O 152: -0.35 -3.89 4.46; O 104: -2.79 -3.84 -0.30; O 165: -0.80 -3.10 -2.48; Zn 65: 0.37 -5.47 3.65; Ga 22: -3.30 -1.91 1.92; Ga 20: 2.21 -1.88 -2.73", "atoms": [{"line": "O 1s of atom 92", "is": "a hydroxyl's O", "neighbours_(and_how_many_O_each_metal_has)": "Ga at 1.85 Å (5 O), Zn at 1.94 Å (4 O); H at 0.989 Å", "from_the_defect_Å": 0.99, "in_the_perfect_film": "Ga at 1.82 Å (5 O), Zn at 1.92 Å (4 O), Zn at 2.03 Å (5 O)", "moved_from_there_Å": 0.45, "initial-state_shift_in_r²SCAN_eV": 0.14, "of_which_the_change_from_the_perfect_film_eV": 0.98, "shift_with_the_hole_eV": {"r²SCAN": 0.89, "LAK": 1.01, "HSE06": 0.87}}, {"line": "Ga 2p of atom 59", "is": "the nearest metal to an H on metal", "neighbours": "O at 1.81, 1.85 and 1.87 Å; H at 1.63 Å; nearest metal Ga at 3.00 Å", "from_the_defect_Å": 1.63, "in_the_perfect_film": "O at 1.80, 1.85, 1.86 and 1.89 Å; nearest metal Zn at 2.82 Å", "moved_from_there_Å": 0.13, "initial-state_shift_in_r²SCAN_eV": 0.23, "of_which_the_change_from_the_perfect_film_eV": 0.31, "shift_with_the_hole_eV": {"r²SCAN": 0.0, "LAK": -0.03, "HSE06": -0.02}}], "other_atoms_within_4_Å": {"columns": "the atom (and its neighbours), its distance from the defect in Å, its initial-state shift in r²SCAN, and the change in that from the perfect film, in eV", "rows": ["O 84 (Ga2Zn) 1.63 0.09 0.91", "Ga 55 (4 O and 1 H, was 5 O) 1.82 0.30 0.71", "O 159 (Ga3) 2.36 0.95 1.09", "Ga 29 (4 O, was 5 O) 2.39 0.40 0.43", "O 122 (Ga2Zn) 2.52 0.28 0.37", "Zn 66 (5 O) 2.56 -0.09 0.32", "Ga 35 (5 O) 2.59 0.23 0.40", "Zn 70 (4 O) 2.63 0.20 -0.05", "Zn 60 (5 O) 2.66 0.48 0.18", "Ga 51 (4 O) 2.69 -0.21 0.29", "O 163 (InGa2) 2.70 0.17 0.28", "O 124 (InGa2) 2.74 -0.10 0.06", "O 171 (InGa2Zn) 2.75 0.32 0.20", "O 169 (InGa3) 2.77 -0.15 -0.04", "O 81 (InGaZn) 2.81 0.04 -0.03", "O 75 (Ga2Zn2) 2.92 -0.04 -0.25", "O 160 (Ga2Zn) 3.07 -0.35 0.04", "O 111 (Ga2Zn) 3.23 -0.14 0.47", "Ga 58 (4 O) 3.24 -0.62 -0.11", "O 98 (Ga3) 3.32 0.56 0.27", "O 102 (Ga3Zn) 3.49 0.28 0.14", "Ga 46 (5 O) 3.49 -0.20 0.06", "O 107 (Ga2Zn) 3.53 0.03 0.08", "O 116 (Ga3Zn) 3.56 0.51 0.19", "O 90 (Ga3) 3.66 -0.35 -0.11", "O 152 (GaZn2) 3.69 -0.62 0.06", "O 104 (Ga3) 3.69 -0.18 0.12", "O 165 (Ga2Zn2) 3.79 0.55 0.03", "Zn 65 (5 O) 3.81 -0.15 -0.14", "Ga 22 (4 O) 3.90 0.66 0.39", "Ga 20 (5 O) 3.95 0.11 0.09"]}, "initial-state_shifts_in_r²SCAN_of_the_cell's_100_O_other_than_a_hydroxyl's": {"mean_change_from_the_perfect_film_of_the_19_within_4_Å_eV": 0.2, "greatest_eV": {"here": 1.09, "at_the_same_sites_in_the_perfect_film": 1.21}, "number_over_+0.8_eV": {"here": 3, "at_the_same_sites_in_the_perfect_film": 3}}, "rough_addition_to_the_shifts_beside_the_defect_if_it_were_alone,_with_no_background_or_free_carriers,_as_a_point_charge_in_the_film's_calculated_static_permittivity_eV": 0.44, "mean_seconds_for_one_hole_on_16_vCPUs,_with_the_last_two_starting_from_r²SCAN's_orbitals": {"the start in PBEsol": 278, "r²SCAN": 420, "LAK": 461, "HSE06": 3112}, "run_times": ["r²SCAN ground state, with core levels and field gradients, in VASP, 2 runs (174 to 175 atoms): 490 to 850 s each on 16 vCPUs (AMD EPYC, Intel Xeon).", "single points with a core hole in r²SCAN, then LAK, then HSE06, in VASP, 2 runs (175 atoms): 3,909 to 4,635 s each on 16 vCPUs (AMD EPYC, Intel Xeon).", "LAK ground state, with core levels and field gradients, in VASP (175 atoms): 585 s on 16 vCPUs (AMD EPYC).", "HSE06 ground state, with core levels and field gradients, in VASP (175 atoms): 3,129 s on 16 vCPUs (Intel Xeon)."]}